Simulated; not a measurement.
{"material": "amorphous Nb₀.₆Hf₀.₄O₁.₆₇N₀.₄₂ on InGaAs₂", "family": "amorphous insulators on silicon, germanium and other cubic channels", "design": {"channel": "InGaAs2", "host": "Nb", "guest": "Hf", "share": 0.4, "nitrogen": 0.2}, "what": "one periodic stack of amorphous Nb₀.₆Hf₀.₄O₁.₆₇N₀.₄₂ and InGaAs₂(001), with two interfaces", "formula": "Ga24Hf18In24Nb27As40N21O84", "method": "A stack is periodic, with two abrupt interfaces on InGaAs₂(001), and has no native oxide, interlayer, hydrogen or fixed charge. Both of the channel's faces end in Ga and In. The insulator has just enough extra anions to take the electrons of the faces' cut bonds. The channel is an unstrained, ordered cell of eight atoms, and not a random alloy. The insulator was melted and quenched between the faces by the learned potential PET-MAD, with every mass set to 25 u, under restraints that keep the channel whole, its back bonds free of anions, the anions apart and the film unpolarised. Then r²SCAN relaxed it for up to about eight steps at one k-point, with the channel's inner planes held, and lined up the two sides by the potentials at their atoms. The insulator's edges are medians over 6 cells of the glass alone, which PET-MAD quenched and r²SCAN relaxed. They are from PBE0 with 1/ε∞ of exact exchange, in one snapshot of PET-MAD's zero-point and 300 K vibrations. The channel's edges are HSE06's at r²SCAN's lattice, with the valence edge raised as spin–orbit coupling raises r²SCAN's. The code is our DFT code, but for the channel's lattice and spin–orbit shift and the glass's ε∞, which are VASP's.", "check_against_measurements": {"summary": "This method failed its check, against internal photoemission from one group on 12 channels and photoemission from seven groups on silicon. Between channels, a change in the insulator's conduction edge over the channel's valence edge was 0.68 eV off (root mean square), where 0.5 was allowed and predicting no change gives 0.70. A change of insulator was 0.69 eV off for electrons, against 0.64, and 0.87 for holes, against 0.92. Without silica, both were about twice as far off as predicting no change. Against internal photoemission, the conduction edges of insulators other than silica lay 0.5 eV too low on silicon, on average, and 0.5 eV too high on germanium. Barriers for holes were 0.7 eV too high on average, and Al₂O₃'s and HfO₂'s on silicon 0.9 to 2.3 eV too high. Nine of the alloy channels weren't compared, SiGe among them. The channel's gap, which the barrier for electrons subtracts, is unchecked, as are the density, the permittivity and the bonds.", "properties": {}}, "caveats": ["The potential feels no long-range field, and it sets where the ions near the interface end up, and so the interface's dipole. Melting eight pairs again in r²SCAN moved their mean barriers by up to 0.7 eV, and the standard errors leave that out.", "A stack has a gap if r²SCAN gives it over 0.3 eV at its one k-point. The others are averaged in, and the mean is unsound if they are the majority.", "By our own rule, a cell is partly crystallised if its cations' strongest Bragg peak is over half a perfect crystal's. Glassy ones have 0.15 to 0.4 of it, and some lie between.", "The hybrid's gaps of these glasses can miss those of real films by about 2 eV either way. Silica's is 9.9 eV against a measured 8.9 (Afanas'ev and Stesmans, 2000)."], "this_stack": {"electron_barrier_ev": 1.468, "hole_barrier_ev": 1.906, "r2scan_gap_at_one_k_point_ev": 1.471}, "mean_of_all_stacks": {"electron_barrier_ev": 1.334, "hole_barrier_ev": 2.033, "percent_with_a_gap": 100.0}, "partly_crystallised": false, "strongest_bragg_peak_of_the_cations": 0.302, "mean_atom_of_the_channel_faces": {"bonds_to_insulator_anions": 2.062, "bonds_to_insulator_cations": 0.188, "bonds_along_the_face": 0.0, "share_with_under_four_bonds": 0.125}, "largest_force_left_ev_angstrom": 0.196, "quench_ps": 14.1, "structure_from_learned_potential": {"lattice_angstrom": [[11.782, 0.0, 0.0], [0.0, 11.782, 0.0], [0.0, 0.0, 33.279]], "sites_fractional": [["Ga", 0.0205, 0.0125, 0.4422], ["In", 0.22, 0.2311, 0.4558], ["Ga", 0.9868, 0.511, 0.4362], ["In", 0.284, 0.7844, 0.4588], ["Ga", 0.4891, 0.0197, 0.4322], ["In", 0.7819, 0.274, 0.4489], ["Ga", 0.5078, 0.5027, 0.4298], ["In", 0.7509, 0.7598, 0.4544], ["As", 0.1177, 0.3739, 0.4026], ["As", 0.3654, 0.1473, 0.3987], ["As", 0.1243, 0.866, 0.4021], ["As", 0.3813, 0.6417, 0.4004], ["As", 0.6244, 0.3617, 0.3984], ["As", 0.8931, 0.1343, 0.401], ["As", 0.6237, 0.8827, 0.3995], ["As", 0.8711, 0.6425, 0.3975], ["Ga", 0.0058, 0.2546, 0.3546], ["In", 0.246, 0.998, 0.3551], ["Ga", 0.0021, 0.7544, 0.3549], ["In", 0.2515, 0.5019, 0.3561], ["Ga", 0.4984, 0.2507, 0.3532], ["In", 0.7571, 0.006, 0.3551], ["Ga", 0.5058, 0.7563, 0.3545], ["In", 0.7505, 0.502, 0.3539], ["As", 0.1151, 0.125, 0.3098], ["As", 0.385, 0.375, 0.3098], ["As", 0.1151, 0.625, 0.3098], ["As", 0.385, 0.875, 0.3098], ["As", 0.6151, 0.125, 0.3098], ["As", 0.885, 0.375, 0.3098], ["As", 0.6151, 0.625, 0.3098], ["As", 0.885, 0.875, 0.3098], ["Ga", 0.0, 0.0, 0.2655], ["In", 0.25, 0.25, 0.2655], ["Ga", 0.0, 0.5, 0.2655], ["In", 0.25, 0.75, 0.2655], ["Ga", 0.5, 0.0, 0.2655], ["In", 0.75, 0.25, 0.2655], ["Ga", 0.5, 0.5, 0.2655], ["In", 0.75, 0.75, 0.2655], ["As", 0.1151, 0.375, 0.2213], ["As", 0.385, 0.125, 0.2213], ["As", 0.1151, 0.875, 0.2213], ["As", 0.385, 0.625, 0.2213], ["As", 0.6151, 0.375, 0.2213], ["As", 0.885, 0.125, 0.2213], ["As", 0.6151, 0.875, 0.2213], ["As", 0.885, 0.625, 0.2213], ["Ga", 0.0, 0.25, 0.177], ["In", 0.25, 0.0, 0.177], ["Ga", 0.0, 0.75, 0.177], ["In", 0.25, 0.5, 0.177], ["Ga", 0.5, 0.25, 0.177], ["In", 0.75, 0.0, 0.177], ["Ga", 0.5, 0.75, 0.177], ["In", 0.75, 0.5, 0.177], ["As", 0.1151, 0.125, 0.1328], ["As", 0.385, 0.375, 0.1328], ["As", 0.1151, 0.625, 0.1328], ["As", 0.385, 0.875, 0.1328], ["As", 0.6151, 0.125, 0.1328], ["As", 0.885, 0.375, 0.1328], ["As", 0.6151, 0.625, 0.1328], ["As", 0.885, 0.875, 0.1328], ["Ga", 0.9942, 0.0012, 0.087], ["In", 0.2494, 0.2512, 0.0884], ["Ga", 0.9903, 0.5107, 0.0905], ["In", 0.2502, 0.7521, 0.0895], ["Ga", 0.4975, 0.0033, 0.0885], ["In", 0.7425, 0.2541, 0.0874], ["Ga", 0.5013, 0.4967, 0.0896], ["In", 0.751, 0.7553, 0.0863], ["As", 0.0995, 0.3786, 0.0491], ["As", 0.3951, 0.1374, 0.0444], ["As", 0.1078, 0.8669, 0.0455], ["As", 0.3937, 0.628, 0.0459], ["As", 0.5965, 0.3687, 0.0432], ["As", 0.8648, 0.1215, 0.039], ["As", 0.616, 0.8911, 0.0397], ["As", 0.8955, 0.6396, 0.0417], ["Ga", 0.9406, 0.2915, 0.0075], ["In", 0.2503, 0.0013, 0.014], ["Ga", 0.0369, 0.7445, 0.9884], ["In", 0.2165, 0.5355, 0.0147], ["Ga", 0.4629, 0.2547, 0.982], ["In", 0.6925, 0.0507, 0.9876], ["Ga", 0.5289, 0.7374, 0.0016], ["In", 0.7398, 0.5117, 0.0126], ["O", 0.4433, 0.89, 0.6269], ["N", 0.3152, 0.2825, 0.9591], ["O", 0.8047, 0.5887, 0.6198], ["Hf", 0.8521, 0.6896, 0.8286], ["Nb", 0.8088, 0.1898, 0.6946], ["O", 0.5825, 0.6804, 0.8117], ["Nb", 0.3939, 0.8774, 0.9196], ["O", 0.5489, 0.0779, 0.4819], ["O", 0.1294, 0.5609, 0.6354], ["O", 0.8885, 0.7748, 0.4941], ["Nb", 0.1682, 0.2182, 0.946], ["Nb", 0.9249, 0.3074, 0.782], ["Nb", 0.3327, 0.6815, 0.7327], ["N", 0.8574, 0.37, 0.5892], ["N", 0.5703, 0.6181, 0.573], ["O", 0.8611, 0.2039, 0.6442], ["Hf", 0.6751, 0.3191, 0.9416], ["N", 0.4012, 0.4104, 0.6372], ["O", 0.4085, 0.5738, 0.7713], ["O", 0.8137, 0.2127, 0.921], ["Nb", 0.0547, 0.7134, 0.7549], ["O", 0.1737, 0.6686, 0.5563], ["O", 0.7509, 0.3617, 0.6833], ["O", 0.6161, 0.4304, 0.6173], ["N", 0.0145, 0.7157, 0.8088], ["N", 0.2355, 0.2663, 0.5166], ["N", 0.0064, 0.1665, 0.8242], ["N", 0.8239, 0.3746, 0.979], ["O", 0.8289, 0.0412, 0.5636], ["O", 0.6313, 0.302, 0.881], ["N", 0.2156, 0.7425, 0.7673], ["O", 0.645, 0.1883, 0.661], ["O", 0.2007, 0.355, 0.6955], ["O", 0.0048, 0.8737, 0.554], ["O", 0.4956, 0.2758, 0.541], ["O", 0.529, 0.1662, 0.8165], ["Nb", 0.5038, 0.6337, 0.516], ["O", 0.9282, 0.222, 0.7328], ["Hf", 0.9197, 0.4744, 0.5177], ["O", 0.6219, 0.6222, 0.9794], ["O", 0.7686, 0.4444, 0.9075], ["O", 0.8365, 0.4195, 0.7616], ["O", 0.3904, 0.4339, 0.8438], ["O", 0.254, 0.2362, 0.8177], ["O", 0.0314, 0.3047, 0.9593], ["O", 0.9723, 0.3097, 0.5217], ["O", 0.4149, 0.2293, 0.8793], ["Nb", 0.4111, 0.9786, 0.5836], ["O", 0.9981, 0.5249, 0.9232], ["Hf", 0.6738, 0.4204, 0.7358], ["O", 0.0501, 0.3819, 0.8037], ["O", 0.4583, 0.8453, 0.546], ["N", 0.0315, 0.5709, 0.4859], ["Nb", 0.5481, 0.9041, 0.5054], ["Hf", 0.8193, 0.9076, 0.7403], ["O", 0.6912, 0.2136, 0.5824], ["Hf", 0.5175, 0.5735, 0.9321], ["N", 0.7449, 0.2224, 0.5073], ["O", 0.1926, 0.3952, 0.8963], ["O", 0.3293, 0.458, 0.5589], ["Nb", 0.1191, 0.4821, 0.687], ["Nb", 0.7298, 0.326, 0.6239], ["O", 0.353, 0.6859, 0.8405], ["Hf", 0.862, 0.2081, 0.5545], ["O", 0.5434, 0.6668, 0.6596], ["Nb", 0.9147, 0.3972, 0.9253], ["Nb", 0.4985, 0.1291, 0.6624], ["O", 0.7059, 0.0954, 0.8584], ["N", 0.5734, 0.5465, 0.8747], ["N", 0.6907, 0.5896, 0.7371], ["Nb", 0.8583, 0.1654, 0.8689], ["O", 0.1318, 0.6686, 0.8752], ["Hf", 0.5532, 0.1357, 0.8855], ["Nb", 0.7437, 0.6406, 0.5713], ["O", 0.8652, 0.4263, 0.461], ["O", 0.086, 0.4457, 0.5708], ["N", 0.9252, 0.0086, 0.8754], ["O", 0.9376, 0.9628, 0.7821], ["O", 0.9614, 0.3112, 0.8797], ["Hf", 0.369, 0.3722, 0.9072], ["O", 0.2782, 0.8412, 0.8869], ["O", 0.0418, 0.1335, 0.5571], ["Nb", 0.8643, 0.8858, 0.9145], ["Hf", 0.1148, 0.9893, 0.5276], ["O", 0.3813, 0.3418, 0.7548], ["O", 0.674, 0.8335, 0.7152], ["O", 0.3477, 0.5482, 0.9218], ["Nb", 0.4575, 0.5837, 0.8239], ["O", 0.7153, 0.9288, 0.4988], ["O", 0.2637, 0.9875, 0.5616], ["O", 0.4899, 0.9784, 0.8929], ["Nb", 0.1232, 0.2791, 0.5533], ["O", 0.8021, 0.532, 0.8348], ["O", 0.2157, 0.2707, 0.6004], ["Nb", 0.0178, 0.0075, 0.8261], ["N", 0.5986, 0.7435, 0.4913], ["Hf", 0.1676, 0.5675, 0.9174], ["O", 0.1561, 0.1669, 0.8943], ["Hf", 0.4046, 0.2928, 0.8091], ["O", 0.1557, 0.9296, 0.8283], ["Nb", 0.2289, 0.5553, 0.5857], ["O", 0.7785, 0.7809, 0.7853], ["O", 0.4704, 0.7493, 0.9463], ["N", 0.5835, 0.167, 0.9531], ["N", 0.4294, 0.1303, 0.6093], ["O", 0.4039, 0.2227, 0.6906], ["Nb", 0.3792, 0.3868, 0.6969], ["O", 0.9552, 0.8048, 0.7253], ["O", 0.4827, 0.7585, 0.7401], ["Hf", 0.9559, 0.5017, 0.6116], ["O", 0.528, 0.5056, 0.4836], ["Hf", 0.1238, 0.286, 0.8482], ["O", 0.824, 0.7632, 0.8793], ["O", 0.6024, 0.4169, 0.8006], ["O", 0.1422, 0.1019, 0.9798], ["O", 0.5592, 0.0212, 0.5538], ["Hf", 0.3734, 0.3068, 0.587], ["N", 0.9602, 0.832, 0.9517], ["O", 0.4193, 0.9079, 0.4666], ["O", 0.9416, 0.6143, 0.5616], ["O", 0.5065, 0.9974, 0.6924], ["N", 0.5184, 0.4041, 0.9466], ["O", 0.7161, 0.0135, 0.7772], ["O", 0.3531, 0.628, 0.6124], ["O", 0.36, 0.674, 0.5018], ["O", 0.291, 0.5486, 0.703], ["Hf", 0.037, 0.7155, 0.5196], ["O", 0.9512, 0.9958, 0.4929], ["O", 0.1452, 0.0715, 0.4718], ["N", 0.8009, 0.252, 0.8189], ["O", 0.1532, 0.8359, 0.498], ["Hf", 0.5039, 0.8278, 0.6825], ["O", 0.3391, 0.7821, 0.6893], ["O", 0.7705, 0.7958, 0.5656], ["Nb", 0.6757, 0.4427, 0.8513], ["Nb", 0.6408, 0.7162, 0.7582], ["O", 0.3387, 0.9502, 0.9627], ["N", 0.1517, 0.6446, 0.9723], ["Nb", 0.85, 0.9146, 0.5321], ["O", 0.9797, 0.4353, 0.6675], ["O", 0.7614, 0.549, 0.5264], ["Nb", 0.6046, 0.171, 0.5303], ["O", 0.8109, 0.0337, 0.7007], ["O", 0.7397, 0.9496, 0.9403], ["O", 0.5256, 0.4411, 0.7058], ["Nb", 0.4978, 0.5598, 0.6229], ["Hf", 0.1987, 0.767, 0.8348], ["O", 0.6845, 0.2324, 0.7454], ["Nb", 0.6798, 0.1522, 0.7953], ["O", 0.0641, 0.5657, 0.7323]]}, "structure_after_r2scan": {"lattice_angstrom": [[11.782, 0.0, 0.0], [0.0, 11.782, 0.0], [0.0, 0.0, 33.279]], "sites_fractional": [["Ga", 0.0213, 0.0007, 0.4421], ["In", 0.2318, 0.2134, 0.4576], ["Ga", 0.9945, 0.4988, 0.4356], ["In", 0.29, 0.7665, 0.4588], ["Ga", 0.4945, 0.0008, 0.4298], ["In", 0.7847, 0.2673, 0.4466], ["Ga", 0.5084, 0.4959, 0.4314], ["In", 0.758, 0.7412, 0.4546], ["As", 0.1241, 0.3614, 0.4032], ["As", 0.3714, 0.1358, 0.3988], ["As", 0.1254, 0.8563, 0.4022], ["As", 0.3851, 0.6349, 0.4], ["As", 0.6243, 0.3578, 0.3983], ["As", 0.8973, 0.1273, 0.4002], ["As", 0.6298, 0.8694, 0.3982], ["As", 0.8788, 0.6337, 0.3974], ["Ga", 0.006, 0.2518, 0.3546], ["In", 0.2424, 0.9935, 0.3556], ["Ga", 0.0022, 0.7535, 0.3544], ["In", 0.2494, 0.4978, 0.3568], ["Ga", 0.4976, 0.2484, 0.3531], ["In", 0.7563, 0.0043, 0.3553], ["Ga", 0.5061, 0.754, 0.3538], ["In", 0.7495, 0.5002, 0.3544], ["As", 0.1151, 0.125, 0.3098], ["As", 0.385, 0.375, 0.3098], ["As", 0.1151, 0.625, 0.3098], ["As", 0.385, 0.875, 0.3098], ["As", 0.6151, 0.125, 0.3098], ["As", 0.885, 0.375, 0.3098], ["As", 0.6151, 0.625, 0.3098], ["As", 0.885, 0.875, 0.3098], ["Ga", 0.0, 0.0, 0.2655], ["In", 0.25, 0.25, 0.2655], ["Ga", 0.0, 0.5, 0.2655], ["In", 0.25, 0.75, 0.2655], ["Ga", 0.5, 0.0, 0.2655], ["In", 0.75, 0.25, 0.2655], ["Ga", 0.5, 0.5, 0.2655], ["In", 0.75, 0.75, 0.2655], ["As", 0.1151, 0.375, 0.2213], ["As", 0.385, 0.125, 0.2213], ["As", 0.1151, 0.875, 0.2213], ["As", 0.385, 0.625, 0.2213], ["As", 0.6151, 0.375, 0.2213], ["As", 0.885, 0.125, 0.2213], ["As", 0.6151, 0.875, 0.2213], ["As", 0.885, 0.625, 0.2213], ["Ga", 0.0, 0.25, 0.177], ["In", 0.25, 0.0, 0.177], ["Ga", 0.0, 0.75, 0.177], ["In", 0.25, 0.5, 0.177], ["Ga", 0.5, 0.25, 0.177], ["In", 0.75, 0.0, 0.177], ["Ga", 0.5, 0.75, 0.177], ["In", 0.75, 0.5, 0.177], ["As", 0.1151, 0.125, 0.1328], ["As", 0.385, 0.375, 0.1328], ["As", 0.1151, 0.625, 0.1328], ["As", 0.385, 0.875, 0.1328], ["As", 0.6151, 0.125, 0.1328], ["As", 0.885, 0.375, 0.1328], ["As", 0.6151, 0.625, 0.1328], ["As", 0.885, 0.875, 0.1328], ["Ga", 0.995, 0.9984, 0.0861], ["In", 0.2491, 0.2515, 0.0878], ["Ga", 0.9925, 0.5082, 0.0893], ["In", 0.2503, 0.7519, 0.0886], ["Ga", 0.4974, 0.0027, 0.0867], ["In", 0.7474, 0.2501, 0.087], ["Ga", 0.5059, 0.4925, 0.089], ["In", 0.7527, 0.7529, 0.0856], ["As", 0.0991, 0.3738, 0.0466], ["As", 0.3917, 0.1387, 0.0412], ["As", 0.107, 0.8638, 0.0434], ["As", 0.3935, 0.6226, 0.0455], ["As", 0.6016, 0.3631, 0.0435], ["As", 0.8652, 0.1131, 0.0376], ["As", 0.6135, 0.8826, 0.0384], ["As", 0.8974, 0.6376, 0.0403], ["Ga", 0.9437, 0.2814, 0.0054], ["In", 0.2447, 0.0017, 0.0098], ["Ga", 0.0372, 0.7368, 0.986], ["In", 0.2186, 0.5308, 0.0127], ["Ga", 0.4547, 0.2369, 0.9753], ["In", 0.6912, 0.0359, 0.9852], ["Ga", 0.5286, 0.7256, 1.0], ["In", 0.7459, 0.5023, 0.0116], ["O", 0.4684, 0.9096, 0.6299], ["N", 0.3096, 0.2516, 0.9493], ["O", 0.8103, 0.5581, 0.6189], ["Hf", 0.8616, 0.6687, 0.8273], ["Nb", 0.8052, 0.1658, 0.6949], ["O", 0.5885, 0.6539, 0.8109], ["Nb", 0.3914, 0.8632, 0.919], ["O", 0.5586, 0.0588, 0.4778], ["O", 0.1339, 0.5288, 0.634], ["O", 0.8973, 0.7536, 0.494], ["Nb", 0.1617, 0.1987, 0.9357], ["Nb", 0.9109, 0.2906, 0.7782], ["Nb", 0.3354, 0.6598, 0.7288], ["N", 0.8608, 0.3403, 0.5876], ["N", 0.5808, 0.5914, 0.5736], ["O", 0.8533, 0.1777, 0.6434], ["Hf", 0.6739, 0.3046, 0.9423], ["N", 0.3867, 0.3882, 0.6287], ["O", 0.4055, 0.5527, 0.7698], ["O", 0.8123, 0.2005, 0.9197], ["Nb", 0.0596, 0.695, 0.7523], ["O", 0.1773, 0.6504, 0.5599], ["O", 0.7266, 0.3219, 0.6814], ["O", 0.6185, 0.4006, 0.6128], ["N", 0.0235, 0.6975, 0.8067], ["N", 0.2493, 0.2426, 0.5199], ["N", 0.012, 0.154, 0.815], ["N", 0.8247, 0.3617, 0.9774], ["O", 0.83, 0.0185, 0.5613], ["O", 0.633, 0.2875, 0.8812], ["N", 0.2188, 0.726, 0.7627], ["O", 0.6361, 0.1432, 0.6545], ["O", 0.2116, 0.3303, 0.6959], ["O", 0.0101, 0.8551, 0.5536], ["O", 0.4989, 0.2606, 0.5315], ["O", 0.5274, 0.1437, 0.8128], ["Nb", 0.5049, 0.6196, 0.5183], ["O", 0.9286, 0.206, 0.7288], ["Hf", 0.9318, 0.4533, 0.5174], ["O", 0.6189, 0.6057, 0.9792], ["O", 0.7653, 0.4308, 0.9077], ["O", 0.8021, 0.3828, 0.758], ["O", 0.3838, 0.4256, 0.8405], ["O", 0.2616, 0.2554, 0.8051], ["O", 0.0311, 0.2883, 0.956], ["O", 0.9766, 0.2832, 0.5178], ["O", 0.4198, 0.2236, 0.871], ["Nb", 0.4191, 0.9663, 0.5796], ["O", 0.9946, 0.5066, 0.9192], ["Hf", 0.6331, 0.3813, 0.7315], ["O", 0.0319, 0.3751, 0.7994], ["O", 0.4736, 0.8193, 0.5451], ["N", 0.0434, 0.5525, 0.4858], ["Nb", 0.5569, 0.8807, 0.503], ["Hf", 0.8218, 0.8803, 0.7401], ["O", 0.6921, 0.1869, 0.5779], ["Hf", 0.5093, 0.5547, 0.9337], ["N", 0.7487, 0.2023, 0.5035], ["O", 0.1895, 0.3797, 0.8904], ["O", 0.3272, 0.4442, 0.553], ["Nb", 0.1231, 0.4555, 0.6866], ["Nb", 0.7289, 0.2919, 0.6204], ["O", 0.3562, 0.6816, 0.8365], ["Hf", 0.8647, 0.1838, 0.5506], ["O", 0.5536, 0.6604, 0.6551], ["Nb", 0.9134, 0.3774, 0.9222], ["Nb", 0.4946, 0.0839, 0.6573], ["O", 0.7016, 0.0758, 0.8583], ["N", 0.564, 0.5306, 0.8763], ["N", 0.6653, 0.5497, 0.7359], ["Nb", 0.8551, 0.1507, 0.8672], ["O", 0.1351, 0.6542, 0.873], ["Hf", 0.5511, 0.1217, 0.8835], ["Nb", 0.7497, 0.613, 0.5706], ["O", 0.8746, 0.4131, 0.4597], ["O", 0.0803, 0.4205, 0.5664], ["N", 0.9281, 0.0015, 0.8737], ["O", 0.9347, 0.9379, 0.7836], ["O", 0.9591, 0.2931, 0.8755], ["Hf", 0.3634, 0.3589, 0.9014], ["O", 0.2752, 0.8274, 0.8868], ["O", 0.0442, 0.1102, 0.5562], ["Nb", 0.8662, 0.8759, 0.9113], ["Hf", 0.1192, 0.9684, 0.5259], ["O", 0.4638, 0.3234, 0.7458], ["O", 0.6794, 0.8024, 0.7137], ["O", 0.3406, 0.5299, 0.9217], ["Nb", 0.4545, 0.5704, 0.8225], ["O", 0.723, 0.9038, 0.4959], ["O", 0.2726, 0.9662, 0.5566], ["O", 0.4834, 0.9673, 0.8918], ["Nb", 0.1222, 0.2561, 0.5524], ["O", 0.8016, 0.5142, 0.8343], ["O", 0.2127, 0.2539, 0.5983], ["Nb", 0.0217, 0.9976, 0.8235], ["N", 0.6038, 0.7197, 0.4896], ["Hf", 0.1624, 0.5523, 0.9151], ["O", 0.1567, 0.1531, 0.8826], ["Hf", 0.4245, 0.2872, 0.8039], ["O", 0.1596, 0.9175, 0.8249], ["Nb", 0.2426, 0.5367, 0.5866], ["O", 0.7888, 0.7392, 0.7804], ["O", 0.4685, 0.7337, 0.9452], ["N", 0.5822, 0.1503, 0.9499], ["N", 0.4283, 0.1169, 0.5995], ["O", 0.4072, 0.1988, 0.6804], ["Nb", 0.3805, 0.3602, 0.6841], ["O", 0.9629, 0.7896, 0.7227], ["O", 0.485, 0.7352, 0.7391], ["Hf", 0.9601, 0.4725, 0.6105], ["O", 0.5262, 0.4916, 0.485], ["Hf", 0.1259, 0.2773, 0.8382], ["O", 0.8295, 0.7555, 0.8749], ["O", 0.589, 0.3934, 0.8058], ["O", 0.1382, 0.0777, 0.9677], ["O", 0.5652, 0.0009, 0.5493], ["Hf", 0.3678, 0.2818, 0.5738], ["N", 0.9644, 0.8217, 0.9475], ["O", 0.4258, 0.8901, 0.4653], ["O", 0.948, 0.5913, 0.5612], ["O", 0.5076, 0.9787, 0.6994], ["N", 0.51, 0.3831, 0.9465], ["O", 0.7121, 0.9737, 0.7789], ["O", 0.3689, 0.607, 0.6102], ["O", 0.3613, 0.6581, 0.5029], ["O", 0.2932, 0.5272, 0.6985], ["Hf", 0.0452, 0.6937, 0.5207], ["O", 0.9558, 0.9764, 0.4922], ["O", 0.1481, 0.0584, 0.4712], ["N", 0.7981, 0.2213, 0.8159], ["O", 0.1571, 0.8155, 0.4968], ["Hf", 0.5132, 0.8121, 0.6837], ["O", 0.348, 0.7605, 0.6858], ["O", 0.7761, 0.771, 0.5645], ["Nb", 0.6717, 0.4322, 0.853], ["Nb", 0.6409, 0.6837, 0.7563], ["O", 0.3421, 0.9333, 0.9635], ["N", 0.1473, 0.6324, 0.9694], ["Nb", 0.8548, 0.8876, 0.5327], ["O", 0.9862, 0.4039, 0.6664], ["O", 0.7713, 0.5249, 0.525], ["Nb", 0.6075, 0.1519, 0.525], ["O", 0.808, 0.0099, 0.7022], ["O", 0.7422, 0.9351, 0.9383], ["O", 0.5227, 0.4454, 0.6846], ["Nb", 0.5118, 0.5331, 0.6262], ["Hf", 0.1991, 0.7552, 0.8321], ["O", 0.6797, 0.192, 0.7432], ["Nb", 0.6776, 0.1169, 0.794], ["O", 0.0643, 0.5461, 0.7288]]}, "definitions": "The barrier for holes is the channel's valence edge less the insulator's, and that for electrons is the insulator's conduction edge less the channel's. By our own rule, the glass's valence edge passes over one filled level for every 20 anions, which in oxides usually puts it 0.2 to 0.7 eV under the highest, and with nitrogen can put it further. Its conduction edge passes over up to as many empty levels that are spread over fewer than ten atoms.", "run_times": ["r²SCAN and HSE06 on the channel's crystal in our DFT code (8 atoms): 279 s on 16 vCPUs (AMD EPYC).", "melt, quench and vibrations of the glass with PET-MAD, 6 runs (102 atoms): 808 to 2,005 s each on 4 vCPUs (AMD EPYC, Intel Xeon).", "r²SCAN relaxation of the glass in our DFT code, 6 runs (102 atoms): 357 to 1,742 s each on 16 vCPUs (Intel Xeon).", "levels of the glass in our DFT code, once with HSE06 and twice with dielectric-dependent PBE0, 6 runs (102 atoms): 383 to 773 s each on 16 vCPUs (Intel Xeon).", "melt and quench of the insulator on the channel with PET-MAD, 10 runs (238 atoms): 601 to 1,536 s each on 16 vCPUs (AMD EPYC, Intel Xeon).", "r²SCAN relaxation of the stack in our DFT code, 10 runs (238 atoms): 359 to 952 s each on 16 vCPUs (Intel Xeon)."]}